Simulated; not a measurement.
{"formula": "GeSi", "space_group": "F-43m", "property": "point defect", "of": {"defect": "Y on Ge's site"}, "method": {"name": "r²SCAN supercell at one k-point, searched from several starting structures in PBEsol, corrected for its size, and set against HSE06's band edges, with the energies of the states that are stable or nearly so from a larger supercell of 128 atoms", "program": "VASP 6.6.1, with our DFT code for the band edges and the permittivity, and pydefect 0.10.1 for the correction", "known_error": "This sort of defect wasn't checked systematically, but donors' levels deeper than 0.1 eV were 0.4 eV from measured ones on average, and anion vacancies' 0.6 eV; formation energies were 0.5 eV off for Schottky and Frenkel pairs, nearly all in halides, and a like calculation of neutral oxygen vacancies was 0.8 eV off; those tests had no larger supercell."}, "notes": ["Charges from +1 to −1 were calculated, in a supercell of 54 atoms whose images lie 11.8 Å apart. There, at one mean-value k-point, away from Γ, VASP relaxed ten defect structures with PBEsol, and then, with r²SCAN, the best at each charge that the defect held. A relaxation stops, often at its first step in the second functional, once it is predicted to gain under 4 meV more in the first or 8 meV in the second, and that gain is counted. One that runs out of steps may have up to 50 meV left. The size correction (after Kumagai and Oba) uses a static permittivity of 13.0."], "caution": "Some of these results are doubtful; see the notes after them.", "values": {"host_band_gap_eV": 1.1, "stable_charges": [1, 0, -1], "transition_levels": [{"charges": "+1/0", "above_valence_band_eV": null, "below_conduction_band_eV": null}, {"charges": "0/-1", "above_valence_band_eV": 0.41, "below_conduction_band_eV": 0.69}], "formation_energy_with_fermi_level_at_valence_band_top_eV": {"+1": null, "0": 4.16, "-1": 4.56}, "formation_energy_with_fermi_level_in_mid_gap_eV": 4.01, "growth_for_these_energies": {"favours_the_defect": "most", "chemical_potentials_from_elements_at_0_K_eV": {"Y": -2.06, "Ge": 0.0}, "in_equilibrium_with": ["the phases into which the crystal would decompose, in its place", "elemental Ge", "solid Y₃Ge₅ from the Materials Project"]}, "unpaired_electrons": {"+1": 0, "0": 1, "-1": 0}, "capture_of_a_carrier": {"charge_before": 0, "captures": "electron", "zero_phonon_line_eV": 0.69, "relaxation_energy_eV": 0.2, "mean_phonon_energy_meV": 22, "huang_rhys_factor": 9.4, "classical_barrier_to_nonradiative_capture_eV": 0.29, "emission_peak_if_radiative_eV": 0.49, "emission_width_at_300_K_eV": 0.25}}, "structure": {"cell": {"a": 5.545}, "sites": [["Ge", "4a", 0, 0, 0], ["Si", "4c", 0.25, 0.25, 0.25]], "relaxed_in": "r²SCAN", "starting_structure": "a calculated one from the Materials Project"}, "ground_state": {"method": "r²SCAN", "program": "our DFT code", "energy_above_hull_meV_per_atom": 13, "magnetic_order": "none"}, "notes_on_the_results": {"notes": ["Aligned by the mean electrostatic potential, HSE06's valence-band top lies 0.20 eV below r²SCAN's, and its conduction-band bottom 0.13 eV above r²SCAN's, whose gap is 0.78 eV with the supercell's settings. Unless it is said below, a deep level stays put while those edges move, so its depth changes by that edge's shift.", "With r²SCAN, VASP also relaxed the states that are stable or nearly so in a larger supercell, of 128 atoms whose images lie 15.7 Å apart, and corrected them likewise. That changed their energies by +0.49 eV at +1, +0.42 eV at 0 and +0.28 eV at −1. The results include those changes, while the structures, the relaxation that follows a capture and any other state's energy are the first cell's. Counting from the valence-band top, the first cell alone gave (+1/0) at 0.42 eV; (0/−1) at 0.54 eV. Not all of that is settled. A still larger cell might move (0/−1) and the formation energy by up to as much again, either way.", "At a charge of −1, it has 4 Si at 2.73 to 2.92 Å and 3 Ge at 3.12 to 3.31 Å, where Ge had 4 Si at 2.40 Å, and lies 1.1 Å off the site, and one Si atom has moved 1.5 Å away from the defect's site. At a charge of 0, with one unpaired electron and 57% of the atoms' spin on one Y, two Si and two Ge, it has 4 Si at 2.72 to 2.86 Å and 2 Ge at 3.19 Å, where Ge had 4 Si at 2.40 Å, and lies 1.1 Å off the site, and one Si atom has moved 1.3 Å away from the defect's site. At a charge of +1, it has 4 Si at 2.71 to 2.88 Å and 2 Ge at 3.23 Å, where Ge had 4 Si at 2.40 Å, and lies 1.1 Å off the site, and one Si atom has moved 1.1 Å away from the defect's site.", "These energies put the crystal 13 meV per atom above its competing phases of other formulas, which is within the functional's error, so it is taken as level with them, which narrows the chemical potentials' range or fixes them.", "At a charge of 0 the defect can capture an electron from the conduction-band bottom, which frees 0.69 eV. The atoms then move, by 4.3 amu^½ Å in mass-weighted distance, and give 0.20 eV to phonons, so the emission peaks at 0.49 eV. By the forces that set off that motion, the phonons' mean energy is 22 meV, and so the Huang–Rhys factor is 9.4. That makes the band 0.16 eV wide at half its height in the cold, and 0.25 eV at 300 K. The two states' parabolas cross 0.29 eV up, which is the classical barrier to capture without light. Any error in HSE06's gap passes into these energies. Stiff modes rule the phonons' mean energy, so the Huang–Rhys factor is a lower bound. In our tests in GaN, this method's emission peaks were 0.15 to 0.9 eV too low.", "These numbers aren't settled, and are only for information. With the Fermi level at the valence-band top, the formation energy came out at 3.80 eV at a charge of +1. Counted from the valence-band top, the runs put the level (+1/0) at 0.35 eV.", "The supercell's shape and volume were held, and the strain around this Y reaches its images, so the formation energies may be too high or too low.", "The energy at a charge of +1 and the levels beside it aren't settled, since they turn on whether one of its orbitals shifts with a band edge from r²SCAN to HSE06. Only the nearest neighbours are listed, so longer bonds may be left out. Where Y has a partly filled d shell, its levels are less sure, since r²SCAN misplaces such a shell.", "Another form of this crystal is 5 meV per atom lower, so this one may be unstable to a distortion that this supercell can't hold.", "The functionals r²SCAN, HSE06 and DD-RSH-CAM agree that this defect can turn positive (a donor level) or negative (an acceptor level), and that it is stable at a charge of +1, 0 and −1. A level counts here however deep it is, and needn't dope the crystal. Of the levels that can be compared, (0/−1) differs most: r²SCAN, HSE06 and DD-RSH-CAM put it 37%, 37% and 40% of the way up their gaps, and differ by 3% of the gap. Levels that aren't settled in r²SCAN are left out of this comparison, and the functionals may differ more on those. These results aren't independent: each hybrid starts from r²SCAN's structures and spins and tries no other charge, and r²SCAN takes HSE06's band edges.", "Across a series of dopants on Ge's site in this crystal, r²SCAN, HSE06 and DD-RSH-CAM mostly agree on the trend of the levels that all three give as values. Among 18 dopants, 131 pairs of those levels have the same charges and lie at least 5% of the gap apart in some functional, and all three put 125 of these pairs in the same order. That leaves out any level that one of them doesn't settle, on which they may agree less. On whether a dopant can turn positive, negative, both or neither anywhere in the gap, they agree for 22 of the 24 whose stable charges all three give.", "The remaining notes are on the crystal's structure and ground state.", "At its size, the gap in r²SCAN is typically 20 to 40% too narrow, by our tests, and can be under half the real one."]}, "run_times": {"this_property": ["Our DFT code, r²SCAN single point (2 atoms, 6×6×6 k-mesh): 2 s on 4 vCPUs (AMD EPYC 9R05).", "Our DFT code, HSE06 single point with band energies (2 atoms, 7×7×7 k-mesh, bands at 3 k-points): 6 s on 16 vCPUs (AMD EPYC).", "Our DFT code, r²SCAN single point with band energies (2 atoms, 432 k-points, bands at 4 k-points): 3 s on 4 vCPUs (Intel Xeon 6975P-C).", "Our DFT code, r²SCAN DFPT Γ-point phonons, permittivity and Born charges with their ground state (2 atoms, 7×7×7 k-mesh, 10×10×10 k-mesh for the density and further k-points of its own for the field's response): 12 s on 4 vCPUs (Intel Xeon 6975P-C).", "pydefect, finite-size charge corrections, 13 runs: 2 to 4 s each on 4 vCPUs (AMD EPYC), summing to 35 s.", "Its runs, timed or not, include those on the perfect crystal, and any on an element, but not those behind its hull of competing phases."]}}